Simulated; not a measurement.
{"formula": "Mg2FeF6", "space_group": "P4_2/mnm", "property": "infrared spectrum", "method": {"name": "r²SCAN+U (U = 2.5 eV on Fe), from the harmonic vibrations at Γ and the Born charges, with those charges from Berry phases, and with the electronic permittivity in HSE06", "program": "dft", "known_error": "In our tests of r²SCAN on 200 measured infrared and Raman lines of 41 crystals, half of the frequencies were within 1.6% and nine in ten within 7%, soft ones worst, but no intensity was compared with a measurement; none of those tests was on a magnet."}, "notes": ["In our tests HSE06's electronic permittivity was 5% below the measured one in MnO, and 7 to 25% below PBEsol+U's in four oxides.", "By symmetry, the optical modes are 4A1g + 2B1g + 4B2g + 6Eg, seen in Raman spectra alone; 4A2u + 8Eu, seen in infrared spectra alone; and A1u + 2A2g + 5B1u + B2u, seen in neither.", "Only a few kinds of bond are examined in naming a mode's motion, so it may also stretch others.", "The lines are at their harmonic, transverse frequencies. Stability away from Γ wasn't calculated. Intensities are areas, averaged over directions and for a mole of the formula as it's written. A relative one has the largest as 100, and is null where symmetry forbids the line. Brackets give the direction of the field that is absorbed. Only the main shares of the kinetic energy are given.", "The remaining notes are on the crystal's structure and ground state.", "In our tests on five chlorides and bromides, the gap in r²SCAN with a U was up to 1.5 eV too narrow. We have tested no fluoride, whose gap may be several eV too narrow.", "r²SCAN+U can choose the wrong magnetic order, or give one to a crystal that really has none."], "caution": "The crystal's structure or ground state is in some doubt; see the notes after the results.", "structure": {"cell": {"a": 4.662, "c": 9.37}, "sites": [["Mg", "4e", 0, 0, 0.3323], ["Fe", "2a", 0, 0, 0], ["F", "4f", 0.3075, 0.3075, 0], ["F", "8j", 0.2988, 0.2988, 0.326]], "relaxed_in": "r²SCAN+U (U = 2.5 eV on Fe)", "starting_structure": "a calculated one from the Alexandria database"}, "values": {"infrared_active_lines": 12, "strongest_line_cm-1": 460, "its_intensity_km_per_mol": 848, "total_intensity_km_per_mol": 2352, "highest_polar_longitudinal_frequency_cm-1": 600, "lines": [{"frequency_cm-1": 75, "symmetry": "B1g", "relative_intensity": null, "raman_active": true, "kinetic_energy": "F 100%"}, {"frequency_cm-1": 122, "symmetry": "Eu (⊥ c)", "relative_intensity": 0, "raman_active": false, "kinetic_energy": "Fe 67%, F 23%"}, {"frequency_cm-1": 130, "symmetry": "Eg", "relative_intensity": null, "raman_active": true, "kinetic_energy": "F 65%, Mg 35%"}, {"frequency_cm-1": 134, "symmetry": "A1u", "relative_intensity": null, "raman_active": false, "kinetic_energy": "F 100%"}, {"frequency_cm-1": 158, "symmetry": "A2g", "relative_intensity": null, "raman_active": false, "kinetic_energy": "F 100%"}, {"frequency_cm-1": 167, "symmetry": "B1u", "relative_intensity": null, "raman_active": false, "kinetic_energy": "Fe 57%, F 28%"}, {"frequency_cm-1": 182, "symmetry": "Eu (⊥ c)", "relative_intensity": 3, "raman_active": false, "kinetic_energy": "F 81%, Fe 18%"}, {"frequency_cm-1": 203, "symmetry": "Eu (⊥ c)", "relative_intensity": 34, "raman_active": false, "kinetic_energy": "F 70%, Fe 28%"}, {"frequency_cm-1": 207, "symmetry": "Eg", "relative_intensity": null, "raman_active": true, "kinetic_energy": "F 69%, Mg 31%"}, {"frequency_cm-1": 215, "symmetry": "B1g", "relative_intensity": null, "raman_active": true, "kinetic_energy": "F 100%"}, {"frequency_cm-1": 240, "symmetry": "B1u", "relative_intensity": null, "raman_active": false, "kinetic_energy": "F 57%, Mg 31%"}, {"frequency_cm-1": 257, "symmetry": "B2u", "relative_intensity": null, "raman_active": false, "kinetic_energy": "F 100%"}, {"frequency_cm-1": 259, "symmetry": "B2g", "relative_intensity": null, "raman_active": true, "kinetic_energy": "F 63%, Mg 37%"}, {"frequency_cm-1": 264, "symmetry": "Eu (⊥ c)", "relative_intensity": 18, "raman_active": false, "kinetic_energy": "F 43%, Mg 39%, Fe 18%"}, {"frequency_cm-1": 274, "symmetry": "A2g", "relative_intensity": null, "raman_active": false, "kinetic_energy": "F 100%"}, {"frequency_cm-1": 280, "symmetry": "Eg", "relative_intensity": null, "raman_active": true, "kinetic_energy": "F 97%"}, {"frequency_cm-1": 285, "symmetry": "A2u (∥ c)", "relative_intensity": 7, "raman_active": false, "kinetic_energy": "Fe 64%, F 27%"}, {"frequency_cm-1": 307, "symmetry": "Eg", "relative_intensity": null, "raman_active": true, "kinetic_energy": "F 70%, Mg 30%"}, {"frequency_cm-1": 339, "symmetry": "Eu (⊥ c)", "relative_intensity": 0, "raman_active": false, "kinetic_energy": "F 82%", "motion": "stretches Fe–F"}, {"frequency_cm-1": 351, "symmetry": "A1g", "relative_intensity": null, "raman_active": true, "kinetic_energy": "F 71%, Mg 29%"}, {"frequency_cm-1": 362, "symmetry": "A2u (∥ c)", "relative_intensity": 19, "raman_active": false, "kinetic_energy": "F 89%", "motion": "stretches Fe–F"}, {"frequency_cm-1": 363, "symmetry": "Eg", "relative_intensity": null, "raman_active": true, "kinetic_energy": "Mg 62%, F 38%", "motion": "stretches Mg–F"}, {"frequency_cm-1": 370, "symmetry": "Eu (⊥ c)", "relative_intensity": 10, "raman_active": false, "kinetic_energy": "F 38%, Mg 36%, Fe 26%", "motion": "stretches Fe–F"}, {"frequency_cm-1": 385, "symmetry": "A1g", "relative_intensity": null, "raman_active": true, "kinetic_energy": "F 94%", "motion": "stretches Fe–F and Mg–F"}, {"frequency_cm-1": 386, "symmetry": "A2u (∥ c)", "relative_intensity": 68, "raman_active": false, "kinetic_energy": "Mg 58%, F 42%", "motion": "stretches Mg–F"}, {"frequency_cm-1": 388, "symmetry": "B1u", "relative_intensity": null, "raman_active": false, "kinetic_energy": "F 83%, Mg 15%", "motion": "stretches Mg–F and Fe–F"}, {"frequency_cm-1": 406, "symmetry": "B1u", "relative_intensity": null, "raman_active": false, "kinetic_energy": "F 81%", "motion": "stretches Mg–F"}, {"frequency_cm-1": 407, "symmetry": "Eu (⊥ c)", "relative_intensity": 15, "raman_active": false, "kinetic_energy": "Mg 49%, F 47%", "motion": "stretches Mg–F"}, {"frequency_cm-1": 419, "symmetry": "A1g", "relative_intensity": null, "raman_active": true, "kinetic_energy": "Mg 57%, F 43%", "motion": "stretches Mg–F"}, {"frequency_cm-1": 419, "symmetry": "B2g", "relative_intensity": null, "raman_active": true, "kinetic_energy": "F 98%", "motion": "stretches Fe–F"}, {"frequency_cm-1": 454, "symmetry": "Eg", "relative_intensity": null, "raman_active": true, "kinetic_energy": "F 60%, Mg 40%", "motion": "stretches Mg–F"}, {"frequency_cm-1": 460, "symmetry": "Eu (⊥ c)", "relative_intensity": 100, "raman_active": false, "kinetic_energy": "F 64%, Mg 36%", "motion": "stretches Mg–F"}, {"frequency_cm-1": 489, "symmetry": "A2u (∥ c)", "relative_intensity": 3, "raman_active": false, "kinetic_energy": "F 90%", "motion": "stretches Mg–F"}, {"frequency_cm-1": 495, "symmetry": "A1g", "relative_intensity": null, "raman_active": true, "kinetic_energy": "F 93%", "motion": "stretches Mg–F and Fe–F"}, {"frequency_cm-1": 503, "symmetry": "B1u", "relative_intensity": null, "raman_active": false, "kinetic_energy": "F 51%, Mg 33%, Fe 16%", "motion": "stretches Mg–F"}, {"frequency_cm-1": 513, "symmetry": "B2g", "relative_intensity": null, "raman_active": true, "kinetic_energy": "F 100%", "motion": "stretches Mg–F and Fe–F"}, {"frequency_cm-1": 561, "symmetry": "B2g", "relative_intensity": null, "raman_active": true, "kinetic_energy": "Mg 62%, F 38%", "motion": "stretches Mg–F"}]}, "ground_state": {"method": "r²SCAN+U", "program": "dft", "energy_above_hull_meV_per_atom": 6, "magnetic_order": "ferromagnetic", "kind_of_order_is_decided_in_this_method": false}, "notes_on_the_results": {"notes": ["The Born charges, as means over directions and each element's atoms, are 2.06 for Mg, 2.19 for Fe and −1.05 for F. A line's dipole needn't follow from the mean Born charges, since their principal values run from −1.47 to −0.75 for F.", "The remaining notes are on the crystal's structure and ground state.", "The magnetic order is undecided, since the lowest states are too close to rank with confidence."]}, "run_times": {"this_property": ["r²SCAN+U finite-difference Γ-point phonons with their ground state (18 atoms, 75 k-points, spin-polarised): 2.4 min on 16 vCPUs (AMD EPYC).", "r²SCAN+U single point with Berry-phase polarisation, 6 runs (18 atoms, 75 k-points, spin-polarised): 12 to 25 s each on 4 vCPUs (AMD EPYC), summing to 2.2 min.", "r²SCAN+U single point with Berry-phase polarisation, 7 runs (18 atoms, 75 k-points, spin-polarised): 13 to 23 s each on 16 vCPUs (AMD EPYC), summing to 2.1 min.", "HSE06 single point (18 atoms, 16 k-points, spin-polarised): 55 s on 16 vCPUs (AMD EPYC).", "HSE06 DFPT permittivity and Born charges with their ground state (18 atoms, 16 k-points, further k-points of its own for the field's response, spin-polarised): 2.0 min on 16 vCPUs (AMD EPYC).", "Together these used 2.1 vCPU-hours."]}}